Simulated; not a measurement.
{"formula": "AuSnSe2", "space_group": "R-3m", "property": "Mössbauer parameters", "of": {"nucleus": "197Au"}, "method": {"name": "r²SCAN+rVV10", "program": "dft", "known_error": "Those of linear gold(I) were 11 to 38% too small, and those of square-planar gold(III) up to 1.9 mm/s off, most of all where the measured one is near zero."}, "notes": ["Spin–orbit coupling is left out, which can move the gradients at and beside Au and Sn. In our tests it moved some heavy elements' by next to nothing, and Bi's in Bi₂Se₃ by over half."], "caution": "The crystal's structure or ground state is in some doubt; see the notes after the results.", "structure": {"cell": {"a": 4.155, "c": 23.262}, "sites": [["Au", "3a", 0, 0, 0], ["Sn", "3b", 0, 0, 0.5], ["Se", "6c", 0, 0, 0.1022]], "relaxed_in": "r²SCAN+rVV10", "starting_structure": "a calculated one from the Alexandria database"}, "values": {"sites": {"Au": {"isomer_shift_mm_per_s": null, "quadrupole_splitting_mm_per_s": -4.22, "Vzz_1e21_V_per_m2": -39.8, "asymmetry": 0, "Vzz_axis": "along c (towards a neighbouring Se)"}}}, "ground_state": {"method": "r²SCAN+rVV10", "program": "dft", "energy_above_hull_meV_per_atom": 195, "magnetic_order": "none"}, "notes_on_the_results": {"notes": ["The parameters are for atoms at rest. Velocities are for the γ ray of 77.3 keV. The splitting has the sign of eQVzz, for the ground level's tabulated quadrupole moment Q of +547 mb (Stone, IAEA, INDC(NDS)-0833, 2021).", "At Au the isomer shift comes out as +2.05 mm/s.", "By Löwdin's projections in the DFT code, Au's d orbitals hold 9.70 electrons, and dxy + dx²−y² − (dxz + dyz)/2 − dz² is +0.24, with z along the axis of Vzz. These counts move charge from anions to cations, so they compare only between sites with like neighbours, and to about 0.03 electron. A positive imbalance makes Vzz more positive, but uneven p orbitals, which aren't counted, often outweigh it.", "The isomer shift is against a source in Pt, from the density at the nucleus by a straight line that is fitted to the measured shifts of 12 sites. It misses those by nearly a fifth of their range, so the shift isn't given as a value.", "The remaining notes are on the crystal's structure and ground state.", "Another structure of this formula, one built by analogy with a form of AgSnSe₂, in space group R-3m too but with its atoms arranged differently, lies 75 meV per atom below the crystal."]}, "run_times": {"this_property": ["r²SCAN+rVV10 single point with electric field gradients (4 atoms, 10,584 k-points): 94 s on 4 vCPUs (Intel Xeon).", "r²SCAN+rVV10 single point with electric field gradients on a coarser k-mesh as a check (4 atoms, 4,000 k-points): 51 s on 4 vCPUs (Intel Xeon).", "r²SCAN+rVV10 single point (4 atoms, 2,048 k-points): 64 s on 4 vCPUs (Intel Xeon).", "Together these used 14 vCPU-minutes."]}}